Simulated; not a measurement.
{"fragment": "SiH2Cl2", "formula": "SiH2Cl2", "face": "δ-Ni₂Si(100)", "about": "Part of a network of reactions for the thermal atomic layer deposition of Ni2Si on itself. The slab was cut from the crystal at rev-vdW-DF2's lattice (a = 5.016, b = 3.715, c = 7.040 Å), and is 6.9 Å thick, with its lowest 44% of atoms held and Ni outermost. In rev-vdW-DF2 it had the lowest surface energy, by only 1 to 3%, of 57 endings of 9 low-index faces that aren't polar, each in its smallest cell, at chemical potentials midway between those of the film's equilibria with its two neighbouring solids. In rev-vdW-DF2's tests of this slab with Cl, CO and an adatom, a finer k-mesh than the energies' moved an energy of adsorption by up to 0.007 eV (0.5%), a wider cell (where the site was the same) by 0.009 eV (0.7%), and more held layers by 0.07 eV (5.0%), where the percentages are of those energies' mean size. The film is taken to be this form of the crystal, though it may grow in another, or be amorphous.", "method": "Plane-wave PAW DFT. rev-vdW-DF2 made the structures and vibrations, from starts that learned potentials proposed, and r²SCAN+rVV10, optB88-vdW and RPBE are single points on those structures. optB88-vdW is close kin to rev-vdW-DF2, so their agreement shows little, and RPBE has no dispersion, so it binds large fragments too weakly. A star marks what is adsorbed. Each fragment is alone in its cell on a clean face, where a film that grows is crowded and rough. Energies are electronic, with no zero-point energy unless they say so. The slab is Ni48Si24, with its lowest 32 atoms held, in a cell of 1.05 nm² by 22.5 Å, with a dipole correction. Its k-mesh is 2×2 shifted for structures and 3×3 for energies, which are extrapolated from a Gaussian smearing of 0.2 eV. Each energy had a search for lower electronic states. rev-vdW-DF2's also tested for a magnet, and the other methods have spin only where it found one. Free molecules and solids were relaxed in rev-vdW-DF2 too, in cells and meshes of their own, and each method has one cutoff for them and the slab. Atoms count as bonded within 1.22 times the sum of their covalent radii plus 0.1 Å, and hollows of different stacking aren't told apart. Wavenumbers are with the slab held still, so by the reduced mass the stretch of a bond to one of its atoms is too low, by up to about half where that atom is much the lighter.", "search": "The learned potential PET-MAD relaxed 112 starts, which were made by bringing the free molecule down onto the face, and as that could put its centre on the slab, 48 more that were docked. It then tried 64 changes to the lowest. Another learned potential relaxed 144 more starts. DFT relaxed 5 of the proposed structures.", "known_errors": ["Against 9 binding energies of H, O and small molecules on Ru, Rh and Ir, derived from measurements, the mean absolute error was 0.33 eV (29% of the mean size) in rev-vdW-DF2, 0.49 (43%) in r²SCAN+rVV10, 0.33 (29%) in optB88-vdW and 0.29 (25%) in RPBE. In rev-vdW-DF2, all of them were too strong. RPBE's error is mostly that of NH₃ and two alkanes, which it binds too weakly or not at all. In rev-vdW-DF2, 7 differences between them of over 0.2 eV (0.61 on average) were 25% off, and 100% had the right sign. So rev-vdW-DF2 missed our pass mark (0.2 eV and 25%, with differences under 50% off and 85% right in sign). Trends between faces are barely tested. No measured case had a halogen, a precursor or a large ligand, or was on Mo or a compound.", "A random 75 early fragments were searched again, about three times as hard and from another seed. In rev-vdW-DF2 that found a state over 0.1 eV lower (3% of a mean formation energy) in 6 of them, by at most 0.8 eV. The larger ones among them had had about 50 to 65 starts on PET-MAD, where later ones have 112."], "first_starts_that_became_something_else_on_PET-MAD": {"SiHCl2* + H*": 42}, "adsorption_energy_eV": {"reaction": "SiH2Cl2(g) → SiH2Cl2*", "rev-vdW-DF2": -1.85, "r²SCAN+rVV10": -2.15, "optB88-vdW": -1.72, "RPBE": -1.02, "range": "1.13 eV, 67% of their mean size (0.43 eV without RPBE)", "signs": "agree"}, "formation_energy_eV": {"reaction": "2 HCl(g) + SiH4(g) → SiH2Cl2* + 2 H2(g)", "rev-vdW-DF2": -3.44, "r²SCAN+rVV10": -3.82, "optB88-vdW": -3.37, "RPBE": -2.44, "range": "1.38 eV, 42% of their mean size (0.45 eV without RPBE)", "signs": "agree"}, "desorption": {"about": "Whole, by detailed balance with an ideal gas, assuming that every collision sticks with no barrier, on 15 sites a nm². It may react sooner. The adsorbate's atoms vibrate harmonically on a rigid slab, with imaginary modes and those under 50 cm⁻¹ raised to that, which understates the entropy of what is loosely bound.", "°C": [200, 300, 400], "rev-vdW-DF2_zero_point_change_on_adsorbing_eV": -0.04, "free_energy_of_adsorption_at_10_Pa_eV": {"rev-vdW-DF2": [-0.62, -0.36, -0.11], "r²SCAN+rVV10": [-0.92, -0.67, -0.42], "optB88-vdW": [-0.49, -0.24, 0.01], "RPBE": [0.21, 0.46, 0.71]}, "log10_rate_constant_per_s": {"rev-vdW-DF2": [-2.7, 0.7, 3.0], "r²SCAN+rVV10": [-5.9, -2.0, 0.7], "optB88-vdW": [-1.4, 1.7, 3.9], "RPBE": [6.1, 7.9, 9.2], "range": [12.0, 9.9, 8.5], "range_without_RPBE": [4.5, 3.7, 3.2]}}, "in_rev-vdW-DF2": {"bonded": "Si to 2 Ni; H to 1 Ni (×2)", "bonds_to_the_slab_Å": {"Si2–Ni(s)": [2.31, 2.31], "H3–Ni(s)": [1.52], "H4–Ni(s)": [1.52]}, "own_bonds_Å": {"Cl1–Si2": 2.08, "Si2–H3": 1.79, "Si2–H4": 1.79, "Si2–Cl5": 2.08}, "bader_charge_e": -0.1, "bader_charges_e": {"Cl1": -0.73, "Si2": 2.03, "H3": -0.33, "H4": -0.33, "Cl5": -0.74}, "work_function_eV": {"clean": 4.95, "with_it": 5.54}, "d_band_centre_of_the_bonded_atoms_when_clean_eV": -1.33, "largest_move_of_a_slab_atom_Å": 0.36, "wavenumbers_cm-1": "27 69 73 109 131 216 259 475 491 492 519 799 839 1788 1791", "poses_and_their_eV_above_it_on_the_structures_mesh": [["Si to 2 Ni; H to 1 Ni (×2); Cl to 1 Ni", -0.02], ["Si to 2 Ni; H to 1 Ni (×2)", 0.0], ["Si to 2 Ni; H to 1 Ni (×2)", 0.03], ["Si to 2 Ni and 1 Si; H to 1 Ni (×2); Cl to 1 Ni", 0.17]], "structure_Å": "Cl1 0.00 0.00 2.98; Si2 -1.11 -1.17 1.66; H3 0.22 -2.37 1.57; H4 -2.37 0.09 1.57; Cl5 -2.31 -2.44 2.79; Ni(s) -2.26 0.03 0.05; Ni(s) 0.15 -2.25 0.05"}, "run_times": ["a search for a fragment's poses with the learned potential PET-MAD (77 atoms): 898 s on 16 vCPUs (AMD EPYC).", "relaxations with a learned potential, and not DFT (77 atoms): 17 s on one shared H100.", "rev-vdW-DF2 relaxation of a slab, 6 runs (72 to 77 atoms): 23 to 66 s each on 16 vCPUs (AMD EPYC).", "rev-vdW-DF2 single point on a slab, with a search for lower electronic states, 4 runs (72 to 77 atoms): 21 to 374 s each on 16 vCPUs (AMD EPYC).", "r²SCAN+rVV10 single point on a slab, with a search for lower electronic states, 2 runs (72 to 77 atoms): 89 to 145 s each on 16 vCPUs (AMD EPYC).", "optB88-vdW single point on a slab, with a search for lower electronic states, 2 runs (72 to 77 atoms): 32 to 80 s each on 16 vCPUs (AMD EPYC).", "RPBE single point on a slab, with a search for lower electronic states, 2 runs (72 to 77 atoms): 26 to 37 s each on 16 vCPUs (AMD EPYC).", "rev-vdW-DF2 force constants of an adsorbate by finite differences in the DFT code (77 atoms): 271 s on 16 vCPUs (AMD EPYC)."]}